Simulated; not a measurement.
{"formula": "Sc2Pt2In3Al", "space_group": "Cm", "property": "plasma frequency and Fermi velocity", "method": {"name": "r²SCAN", "program": "The DFT code and BoltzTraP2 26.3.1", "known_error": "In our tests on 28 metals, its plasma frequencies missed the measured ones by 13% in the median and were mostly too high, most of all in the magnets Fe and FeSn, at 1.7 and 2.6 times the measured."}, "notes": ["BoltzTraP2 interpolated the bands from 357 irreducible k-points. The sums over the Fermi surface are at 300 K, without spin–orbit coupling. The plasma frequency is Drude's, unscreened. All electrons are taken to have one mean free path λ, which isn't calculated. Correlations that make electrons heavier are left out."], "structure": {"cell": {"a": 10.09, "b": 4.265, "c": 7.341, "beta": 90.92}, "sites": [["Sc", "2a", 0, 0, 0], ["Sc", "2a", 0.1487, 0, 0.531], ["Pt", "2a", 0.274, 0, 0.9828], ["Pt", "2a", 0.8497, 0, 0.5167], ["In", "2a", 0.4287, 0, 0.2983], ["In", "2a", 0.4514, 0, 0.7089], ["In", "2a", 0.7028, 0, 0.2042], ["Al", "2a", 0.7232, 0, 0.8085]], "relaxed_in": "r²SCAN", "starting_structure": "a calculated one from the Open Quantum Materials Database"}, "values": {"plasma_frequency_eV": 3.67, "rms_fermi_velocity_1e5_m_per_s": 5.14, "resistivity_times_mean_free_path_1e-16_ohm_m2": 20.5, "lowest_plasma_frequency_eV": 2.88, "highest_plasma_frequency_eV": 4.47, "resistivity_times_mean_free_path_along_best_axis_1e-16_ohm_m2": 14.2, "resistivity_times_mean_free_path_along_worst_axis_1e-16_ohm_m2": 32.6}, "ground_state": {"method": "r²SCAN", "program": "dft", "energy_above_hull_meV_per_atom": 40, "magnetic_order": "none"}, "notes_on_the_results": {"notes": ["The plasma frequency is 4.47 eV along b, 3.48 normal to the bc plane and 2.88 along c, with a root mean square of 3.67. On their own k-mesh, these sums have 0.38 states per eV and atom at the Fermi level.", "The resistivity times λ is 14.2 × 10⁻¹⁶ Ω m² along b, 21.9 along a and 32.6 along c, with a harmonic mean of 20.5."]}, "run_times": {"this_property": ["r²SCAN single point with band energies, 3 runs (8 atoms, 288 k-points): from 13 s (bands at 148 k-points) to 21 s (bands at 320 k-points) on 16 vCPUs (AMD EPYC), summing to 54 s.", "BoltzTraP2, band interpolation and Boltzmann transport, 2 runs (8 atoms, 4 bands): 5 s (148 irreducible k-points) and 6 s (357 irreducible k-points) on 4 vCPUs (AMD EPYC).", "Together these used 15 vCPU-minutes."]}}